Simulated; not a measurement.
{"material": "amorphous Ge₀.₇Hf₀.₃O₁.₇₁N₀.₁₉ on InP", "family": "amorphous insulators on silicon, germanium and other cubic channels", "design": {"channel": "InP", "host": "Ge", "guest": "Hf", "share": 0.3, "nitrogen": 0.1}, "what": "one periodic stack of amorphous Ge₀.₇Hf₀.₃O₁.₇₁N₀.₁₉ and InP(001), with two interfaces", "formula": "Hf16In48Ge37N12O100P40", "method": "A stack is periodic, with two abrupt interfaces on InP(001), and has no native oxide, interlayer, hydrogen or fixed charge. Both of the channel's faces end in In. The insulator has just enough extra anions to take the electrons of the faces' cut bonds. The insulator was melted and quenched between the faces by the learned potential PET-MAD, with every mass set to 25 u, under restraints that keep the channel whole, its back bonds free of anions, the anions apart and the film unpolarised. Then r²SCAN relaxed it for up to about eight steps at one k-point, with the channel's inner planes held, and lined up the two sides by the potentials at their atoms. The insulator's edges are medians over 6 cells of the glass alone, which PET-MAD quenched and r²SCAN relaxed. They are from PBE0 with 1/ε∞ of exact exchange, in one snapshot of PET-MAD's zero-point and 300 K vibrations. The channel's edges are HSE06's at r²SCAN's lattice, with the valence edge raised as spin–orbit coupling raises r²SCAN's. The code is our DFT code, but for the channel's lattice and spin–orbit shift and the glass's ε∞, which are VASP's.", "check_against_measurements": {"summary": "This method failed its check, against internal photoemission from one group on 12 channels and photoemission from seven groups on silicon. Between channels, a change in the insulator's conduction edge over the channel's valence edge was 0.68 eV off (root mean square), where 0.5 was allowed and predicting no change gives 0.70. A change of insulator was 0.69 eV off for electrons, against 0.64, and 0.87 for holes, against 0.92. Without silica, both were about twice as far off as predicting no change. Against internal photoemission, the conduction edges of insulators other than silica lay 0.5 eV too low on silicon, on average, and 0.5 eV too high on germanium. Barriers for holes were 0.7 eV too high on average, and Al₂O₃'s and HfO₂'s on silicon 0.9 to 2.3 eV too high. Nine of the alloy channels weren't compared, SiGe among them. The channel's gap, which the barrier for electrons subtracts, is unchecked, as are the density, the permittivity and the bonds.", "properties": {}}, "caveats": ["The potential feels no long-range field, and it sets where the ions near the interface end up, and so the interface's dipole. Melting eight pairs again in r²SCAN moved their mean barriers by up to 0.7 eV, and the standard errors leave that out.", "A stack has a gap if r²SCAN gives it over 0.3 eV at its one k-point. The others are averaged in, and the mean is unsound if they are the majority.", "By our own rule, a cell is partly crystallised if its cations' strongest Bragg peak is over half a perfect crystal's. Glassy ones have 0.15 to 0.4 of it, and some lie between.", "The hybrid's gaps of these glasses can miss those of real films by about 2 eV either way. Silica's is 9.9 eV against a measured 8.9 (Afanas'ev and Stesmans, 2000)."], "this_stack": {"electron_barrier_ev": 1.692, "hole_barrier_ev": 2.409, "r2scan_gap_at_one_k_point_ev": 1.607}, "mean_of_all_stacks": {"electron_barrier_ev": 1.763, "hole_barrier_ev": 2.338, "percent_with_a_gap": 60.0}, "partly_crystallised": false, "strongest_bragg_peak_of_the_cations": 0.191, "mean_atom_of_the_channel_faces": {"bonds_to_insulator_anions": 2.625, "bonds_to_insulator_cations": 0.188, "bonds_along_the_face": 0.0, "share_with_under_four_bonds": 0.062}, "largest_force_left_ev_angstrom": 0.248, "quench_ps": 14.7, "structure_from_learned_potential": {"lattice_angstrom": [[11.81, 0.0, 0.0], [0.0, 11.81, 0.0], [0.0, 0.0, 33.223]], "sites_fractional": [["In", 0.9947, 0.9792, 0.4409], ["In", 0.2264, 0.2582, 0.4385], ["In", 0.0123, 0.5313, 0.4394], ["In", 0.2522, 0.7681, 0.442], ["In", 0.5214, 0.0282, 0.4405], ["In", 0.7543, 0.3019, 0.4622], ["In", 0.4817, 0.5003, 0.4396], ["In", 0.7348, 0.7513, 0.444], ["P", 0.1163, 0.3876, 0.3941], ["P", 0.3679, 0.1306, 0.4017], ["P", 0.131, 0.8783, 0.3937], ["P", 0.3741, 0.6355, 0.3966], ["P", 0.6258, 0.3759, 0.403], ["P", 0.875, 0.1393, 0.4096], ["P", 0.6298, 0.8871, 0.3978], ["P", 0.8657, 0.631, 0.3984], ["In", 0.9948, 0.2476, 0.3565], ["In", 0.256, 0.0047, 0.3533], ["In", 0.9986, 0.749, 0.3543], ["In", 0.2536, 0.5052, 0.3541], ["In", 0.5005, 0.251, 0.3564], ["In", 0.7611, 0.0117, 0.3573], ["In", 0.5059, 0.7563, 0.3551], ["In", 0.7486, 0.4978, 0.3557], ["P", 0.125, 0.125, 0.311], ["P", 0.375, 0.375, 0.311], ["P", 0.125, 0.625, 0.311], ["P", 0.375, 0.875, 0.311], ["P", 0.625, 0.125, 0.311], ["P", 0.875, 0.375, 0.311], ["P", 0.625, 0.625, 0.311], ["P", 0.875, 0.875, 0.311], ["In", 0.0, 0.0, 0.2666], ["In", 0.25, 0.25, 0.2666], ["In", 0.0, 0.5, 0.2666], ["In", 0.25, 0.75, 0.2666], ["In", 0.5, 0.0, 0.2666], ["In", 0.75, 0.25, 0.2666], ["In", 0.5, 0.5, 0.2666], ["In", 0.75, 0.75, 0.2666], ["P", 0.125, 0.375, 0.2222], ["P", 0.375, 0.125, 0.2222], ["P", 0.125, 0.875, 0.2222], ["P", 0.375, 0.625, 0.2222], ["P", 0.625, 0.375, 0.2222], ["P", 0.875, 0.125, 0.2222], ["P", 0.625, 0.875, 0.2222], ["P", 0.875, 0.625, 0.2222], ["In", 0.0, 0.25, 0.1777], ["In", 0.25, 0.0, 0.1777], ["In", 0.0, 0.75, 0.1777], ["In", 0.25, 0.5, 0.1777], ["In", 0.5, 0.25, 0.1777], ["In", 0.75, 0.0, 0.1777], ["In", 0.5, 0.75, 0.1777], ["In", 0.75, 0.5, 0.1777], ["P", 0.125, 0.125, 0.1333], ["P", 0.375, 0.375, 0.1333], ["P", 0.125, 0.625, 0.1333], ["P", 0.375, 0.875, 0.1333], ["P", 0.625, 0.125, 0.1333], ["P", 0.875, 0.375, 0.1333], ["P", 0.625, 0.625, 0.1333], ["P", 0.875, 0.875, 0.1333], ["In", 0.9993, 0.0025, 0.0881], ["In", 0.256, 0.2423, 0.09], ["In", 0.9954, 0.5045, 0.0885], ["In", 0.2542, 0.7461, 0.0901], ["In", 0.4992, 0.0035, 0.0874], ["In", 0.7479, 0.2521, 0.0877], ["In", 0.511, 0.4952, 0.0874], ["In", 0.7472, 0.7515, 0.0883], ["P", 0.1188, 0.3619, 0.0516], ["P", 0.3833, 0.1339, 0.0418], ["P", 0.1339, 0.8751, 0.0466], ["P", 0.3872, 0.6278, 0.0464], ["P", 0.6396, 0.3796, 0.037], ["P", 0.875, 0.1331, 0.0431], ["P", 0.6196, 0.8735, 0.0433], ["P", 0.8706, 0.6297, 0.0425], ["In", 0.004, 0.2576, 0.9964], ["In", 0.2483, 0.0122, 0.0012], ["In", 0.9929, 0.7693, 0.0034], ["In", 0.2573, 0.4822, 0.0164], ["In", 0.5123, 0.2616, 0.9913], ["In", 0.7613, 0.9885, 0.0027], ["In", 0.4848, 0.7572, 0.9943], ["In", 0.7854, 0.4859, 0.99], ["O", 0.0851, 0.889, 0.4852], ["Ge", 0.883, 0.3967, 0.7346], ["O", 0.7695, 0.1916, 0.5344], ["O", 0.5761, 0.0984, 0.9734], ["Ge", 0.9398, 0.7526, 0.903], ["O", 0.7273, 0.8679, 0.7577], ["Ge", 0.0448, 0.3272, 0.5091], ["N", 0.6602, 0.9216, 0.837], ["O", 0.9226, 0.9724, 0.635], ["O", 0.3437, 0.3727, 0.4609], ["O", 0.1584, 0.4318, 0.5158], ["O", 0.4001, 0.1993, 0.7526], ["Hf", 0.7321, 0.6413, 0.755], ["Hf", 0.8084, 0.1266, 0.7585], ["O", 0.6063, 0.455, 0.6525], ["O", 0.2892, 0.3158, 0.6835], ["O", 0.8066, 0.0781, 0.8865], ["O", 0.9694, 0.6198, 0.5019], ["Ge", 0.6063, 0.3136, 0.888], ["Ge", 0.686, 0.6737, 0.9213], ["O", 0.1392, 0.6736, 0.7012], ["Ge", 0.5333, 0.1498, 0.7308], ["Ge", 0.4873, 0.0219, 0.9408], ["Ge", 0.3194, 0.2402, 0.5896], ["Ge", 0.4174, 0.834, 0.5203], ["Ge", 0.5984, 0.9907, 0.6619], ["Hf", 0.0912, 0.3513, 0.865], ["Ge", 0.8335, 0.2664, 0.5755], ["O", 0.976, 0.657, 0.8643], ["O", 0.5318, 0.5294, 0.5763], ["O", 0.5659, 0.2664, 0.701], ["O", 0.7071, 0.9563, 0.5174], ["Ge", 0.3577, 0.3621, 0.9288], ["Hf", 0.2505, 0.1466, 0.7913], ["O", 0.1022, 0.8557, 0.7475], ["O", 0.333, 0.4964, 0.9083], ["Ge", 0.033, 0.7296, 0.7317], ["Ge", 0.6921, 0.8284, 0.5436], ["O", 0.8215, 0.507, 0.7621], ["O", 0.9418, 0.4031, 0.478], ["Ge", 0.8511, 0.213, 0.9036], ["O", 0.9218, 0.8948, 0.5539], ["O", 0.8541, 0.2024, 0.6219], ["O", 0.1906, 0.2336, 0.6155], ["O", 0.7421, 0.5674, 0.5704], ["O", 0.7852, 0.1667, 0.6981], ["O", 0.0289, 0.4315, 0.729], ["N", 0.8829, 0.7392, 0.72], ["Hf", 0.9198, 0.1083, 0.6675], ["O", 0.7182, 0.3519, 0.5991], ["Ge", 0.0545, 0.6641, 0.6003], ["O", 0.9493, 0.2686, 0.8702], ["Ge", 0.5523, 0.5716, 0.8415], ["O", 0.2362, 0.5341, 0.7618], ["Ge", 0.1293, 0.4378, 0.7675], ["O", 0.1693, 0.8865, 0.8261], ["O", 0.3484, 0.0623, 0.9194], ["O", 0.085, 0.4777, 0.9031], ["O", 0.3915, 0.1272, 0.612], ["O", 0.436, 0.4441, 0.7408], ["O", 0.3637, 0.7097, 0.9476], ["N", 0.4967, 0.3021, 0.9256], ["O", 0.2027, 0.7159, 0.8983], ["O", 0.1127, 0.1156, 0.9812], ["O", 0.3773, 0.3797, 0.5871], ["O", 0.0294, 0.648, 0.7785], ["Ge", 0.3485, 0.3337, 0.7315], ["O", 0.1215, 0.0711, 0.886], ["N", 0.5474, 0.7649, 0.549], ["Hf", 0.3004, 0.8447, 0.9153], ["Ge", 0.2619, 0.1419, 0.8813], ["O", 0.7586, 0.7258, 0.5129], ["Ge", 0.3445, 0.9785, 0.7042], ["O", 0.7374, 0.3013, 0.9149], ["O", 0.3797, 0.7041, 0.6069], ["O", 0.2067, 0.2465, 0.8398], ["O", 0.3512, 0.363, 0.9821], ["O", 0.9177, 0.9201, 0.976], ["Ge", 0.5584, 0.8404, 0.8703], ["N", 0.4949, 0.0192, 0.7037], ["N", 0.3116, 0.7403, 0.5012], ["N", 0.943, 0.4165, 0.9719], ["O", 0.0966, 0.7314, 0.5534], ["N", 0.9463, 0.3408, 0.5518], ["Ge", 0.3878, 0.5397, 0.5974], ["O", 0.6056, 0.6344, 0.4625], ["O", 0.0961, 0.0873, 0.7945], ["O", 0.4102, 0.8479, 0.87], ["Hf", 0.1871, 0.6282, 0.5182], ["O", 0.6059, 0.4366, 0.8574], ["Ge", 0.6558, 0.4941, 0.6048], ["O", 0.2527, 0.0795, 0.6845], ["O", 0.5898, 0.6707, 0.6356], ["O", 0.5468, 0.1037, 0.5549], ["O", 0.9782, 0.6734, 0.9469], ["O", 0.1803, 0.6323, 0.6235], ["O", 0.7146, 0.9036, 0.6761], ["O", 0.6388, 0.1198, 0.6412], ["Ge", 0.9414, 0.6982, 0.8161], ["O", 0.7336, 0.4526, 0.5042], ["O", 0.2954, 0.9839, 0.7571], ["O", 0.8772, 0.8512, 0.4597], ["O", 0.6425, 0.1284, 0.7649], ["O", 0.3307, 0.083, 0.8386], ["O", 0.4209, 0.6554, 0.7073], ["N", 0.5203, 0.9181, 0.6213], ["O", 0.9294, 0.1615, 0.9446], ["O", 0.4867, 0.4774, 0.5032], ["Hf", 0.3904, 0.5968, 0.77], ["Ge", 0.4593, 0.0186, 0.5855], ["Ge", 0.6597, 0.0951, 0.5224], ["O", 0.4761, 0.91, 0.4813], ["O", 0.9596, 0.7523, 0.6255], ["Hf", 0.696, 0.2776, 0.6627], ["O", 0.6312, 0.7404, 0.9635], ["O", 0.0696, 0.43, 0.8146], ["O", 0.0561, 0.1943, 0.6814], ["O", 0.8776, 0.2737, 0.7648], ["Ge", 0.5275, 0.5838, 0.6764], ["O", 0.6096, 0.1841, 0.8586], ["O", 0.9779, 0.5505, 0.5826], ["Hf", 0.2792, 0.6903, 0.6698], ["O", 0.9378, 0.8502, 0.8158], ["O", 0.4101, 0.9114, 0.9665], ["Hf", 0.9656, 0.7986, 0.5086], ["O", 0.2204, 0.3094, 0.7615], ["O", 0.1546, 0.6215, 0.459], ["O", 0.6394, 0.6076, 0.7093], ["N", 0.5915, 0.6868, 0.8773], ["N", 0.5878, 0.9603, 0.9068], ["Ge", 0.2245, 0.8579, 0.778], ["O", 0.3116, 0.2335, 0.537], ["O", 0.1041, 0.2153, 0.483], ["O", 0.1748, 0.9182, 0.9506], ["O", 0.5876, 0.6117, 0.7901], ["O", 0.8128, 0.3815, 0.6891], ["Hf", 0.0382, 0.9851, 0.8359], ["O", 0.3886, 0.5329, 0.6508], ["Ge", 0.1969, 0.2065, 0.6676], ["O", 0.7398, 0.8338, 0.594], ["Ge", 0.7837, 0.8863, 0.8072], ["Ge", 0.8855, 0.8641, 0.6032], ["O", 0.2427, 0.2738, 0.9108], ["O", 0.9962, 0.8897, 0.8945], ["O", 0.6287, 0.1475, 0.474], ["Ge", 0.5151, 0.7695, 0.6052], ["O", 0.3235, 0.7531, 0.7756], ["O", 0.8965, 0.0036, 0.7206], ["Hf", 0.8839, 0.5063, 0.5355], ["Hf", 0.0325, 0.0127, 0.9408], ["Ge", 0.0362, 0.5193, 0.9507], ["O", 0.3098, 0.8529, 0.6805], ["O", 0.3081, 0.5492, 0.552], ["Hf", 0.6186, 0.5763, 0.5183], ["Ge", 0.8172, 0.8754, 0.7138], ["N", 0.1679, 0.5723, 0.9723], ["O", 0.792, 0.7113, 0.81], ["O", 0.3686, 0.9347, 0.5565], ["O", 0.4099, 0.5594, 0.8283], ["O", 0.7331, 0.541, 0.9344], ["Hf", 0.3355, 0.394, 0.5201], ["Ge", 0.2573, 0.6101, 0.9299], ["O", 0.8526, 0.0288, 0.8064], ["O", 0.7948, 0.7709, 0.9059], ["Ge", 0.6664, 0.0485, 0.8704]]}, "structure_after_r2scan": {"lattice_angstrom": [[11.81, 0.0, 0.0], [0.0, 11.81, 0.0], [0.0, 0.0, 33.223]], "sites_fractional": [["In", 0.9798, 0.0022, 0.4413], ["In", 0.2191, 0.239, 0.4409], ["In", 0.035, 0.5077, 0.4511], ["In", 0.252, 0.7628, 0.437], ["In", 0.5293, 0.0244, 0.4355], ["In", 0.7417, 0.2931, 0.4638], ["In", 0.4746, 0.4949, 0.4388], ["In", 0.7461, 0.7438, 0.4465], ["P", 0.1155, 0.3762, 0.3965], ["P", 0.3677, 0.1228, 0.4016], ["P", 0.1209, 0.8888, 0.3979], ["P", 0.3691, 0.6299, 0.3947], ["P", 0.6245, 0.3763, 0.4039], ["P", 0.8561, 0.1434, 0.4059], ["P", 0.6347, 0.8735, 0.3983], ["P", 0.8841, 0.6208, 0.4046], ["In", 0.9897, 0.2447, 0.3563], ["In", 0.2515, 0.0009, 0.3533], ["In", 0.9965, 0.748, 0.3566], ["In", 0.2466, 0.4967, 0.354], ["In", 0.5007, 0.252, 0.3571], ["In", 0.7571, 0.007, 0.356], ["In", 0.5036, 0.7521, 0.3545], ["In", 0.7539, 0.5017, 0.3583], ["P", 0.125, 0.125, 0.311], ["P", 0.375, 0.375, 0.311], ["P", 0.125, 0.625, 0.311], ["P", 0.375, 0.875, 0.311], ["P", 0.625, 0.125, 0.311], ["P", 0.875, 0.375, 0.311], ["P", 0.625, 0.625, 0.311], ["P", 0.875, 0.875, 0.311], ["In", 0.0, 0.0, 0.2666], ["In", 0.25, 0.25, 0.2666], ["In", 0.0, 0.5, 0.2666], ["In", 0.25, 0.75, 0.2666], ["In", 0.5, 0.0, 0.2666], ["In", 0.75, 0.25, 0.2666], ["In", 0.5, 0.5, 0.2666], ["In", 0.75, 0.75, 0.2666], ["P", 0.125, 0.375, 0.2222], ["P", 0.375, 0.125, 0.2222], ["P", 0.125, 0.875, 0.2222], ["P", 0.375, 0.625, 0.2222], ["P", 0.625, 0.375, 0.2222], ["P", 0.875, 0.125, 0.2222], ["P", 0.625, 0.875, 0.2222], ["P", 0.875, 0.625, 0.2222], ["In", 0.0, 0.25, 0.1777], ["In", 0.25, 0.0, 0.1777], ["In", 0.0, 0.75, 0.1777], ["In", 0.25, 0.5, 0.1777], ["In", 0.5, 0.25, 0.1777], ["In", 0.75, 0.0, 0.1777], ["In", 0.5, 0.75, 0.1777], ["In", 0.75, 0.5, 0.1777], ["P", 0.125, 0.125, 0.1333], ["P", 0.375, 0.375, 0.1333], ["P", 0.125, 0.625, 0.1333], ["P", 0.375, 0.875, 0.1333], ["P", 0.625, 0.125, 0.1333], ["P", 0.875, 0.375, 0.1333], ["P", 0.625, 0.625, 0.1333], ["P", 0.875, 0.875, 0.1333], ["In", 0.0009, 0.0001, 0.0886], ["In", 0.255, 0.243, 0.0901], ["In", 0.9948, 0.5039, 0.0886], ["In", 0.2546, 0.7456, 0.0904], ["In", 0.4995, 0.0033, 0.087], ["In", 0.7469, 0.2515, 0.0876], ["In", 0.5104, 0.4942, 0.0875], ["In", 0.7475, 0.7504, 0.088], ["P", 0.1132, 0.3577, 0.0514], ["P", 0.3792, 0.1323, 0.0419], ["P", 0.1333, 0.8722, 0.0465], ["P", 0.3835, 0.624, 0.0462], ["P", 0.6342, 0.3764, 0.0368], ["P", 0.8747, 0.1287, 0.0441], ["P", 0.6171, 0.8702, 0.0425], ["P", 0.8704, 0.6268, 0.042], ["In", 0.9987, 0.2511, 0.996], ["In", 0.2434, 0.01, 0.0009], ["In", 0.0022, 0.7574, 0.002], ["In", 0.2499, 0.4808, 0.0167], ["In", 0.5016, 0.2597, 0.9915], ["In", 0.7701, 0.9766, 0.005], ["In", 0.4785, 0.7539, 0.9941], ["In", 0.779, 0.4831, 0.9907], ["O", 0.1128, 0.7944, 0.4863], ["Ge", 0.8668, 0.3866, 0.7349], ["O", 0.7512, 0.1823, 0.5299], ["O", 0.5589, 0.0989, 0.972], ["Ge", 0.9298, 0.7435, 0.9018], ["O", 0.7137, 0.849, 0.7575], ["Ge", 0.0116, 0.2832, 0.5046], ["N", 0.6496, 0.9124, 0.8372], ["O", 0.9254, 0.9502, 0.638], ["O", 0.3393, 0.3588, 0.4589], ["O", 0.1264, 0.3828, 0.5027], ["O", 0.3843, 0.1866, 0.7521], ["Hf", 0.7161, 0.6328, 0.7551], ["Hf", 0.794, 0.1167, 0.7578], ["O", 0.5954, 0.4491, 0.6512], ["O", 0.2755, 0.2985, 0.6829], ["O", 0.7979, 0.0715, 0.8845], ["O", 0.9489, 0.592, 0.5014], ["Ge", 0.5961, 0.3061, 0.888], ["Ge", 0.6769, 0.6641, 0.9207], ["O", 0.1257, 0.6559, 0.6994], ["Ge", 0.5184, 0.1387, 0.731], ["Ge", 0.4756, 0.0182, 0.9401], ["Ge", 0.2988, 0.2386, 0.5854], ["Ge", 0.4508, 0.8533, 0.5184], ["Ge", 0.5841, 0.9808, 0.6626], ["Hf", 0.0828, 0.3438, 0.8659], ["Ge", 0.8129, 0.2416, 0.5734], ["O", 0.967, 0.6477, 0.8631], ["O", 0.5127, 0.5243, 0.5768], ["O", 0.5533, 0.2566, 0.702], ["O", 0.7299, 0.9592, 0.5352], ["Ge", 0.3472, 0.3577, 0.9286], ["Hf", 0.2362, 0.1351, 0.791], ["O", 0.0898, 0.8416, 0.7446], ["O", 0.3235, 0.4935, 0.9091], ["Ge", 0.0196, 0.7156, 0.7297], ["Ge", 0.7053, 0.8191, 0.5497], ["O", 0.8061, 0.4986, 0.7616], ["O", 0.9143, 0.3671, 0.4743], ["Ge", 0.8405, 0.2041, 0.9045], ["O", 0.9431, 0.8706, 0.5566], ["O", 0.8366, 0.1791, 0.6201], ["O", 0.1741, 0.2219, 0.6134], ["O", 0.7269, 0.5513, 0.5704], ["O", 0.773, 0.1547, 0.6975], ["O", 0.0131, 0.4189, 0.7294], ["N", 0.8696, 0.7278, 0.719], ["Hf", 0.9068, 0.0917, 0.6664], ["O", 0.7006, 0.3319, 0.5983], ["Ge", 0.0567, 0.6274, 0.6009], ["O", 0.9417, 0.2626, 0.8728], ["Ge", 0.5394, 0.5626, 0.842], ["O", 0.2201, 0.5228, 0.7625], ["Ge", 0.1133, 0.4261, 0.7678], ["O", 0.1534, 0.877, 0.8239], ["O", 0.3348, 0.0558, 0.9191], ["O", 0.0807, 0.4707, 0.904], ["O", 0.3805, 0.1342, 0.609], ["O", 0.4188, 0.4288, 0.7424], ["O", 0.353, 0.7054, 0.9483], ["N", 0.4863, 0.2994, 0.9253], ["O", 0.1926, 0.7113, 0.8985], ["O", 0.1074, 0.1107, 0.9796], ["O", 0.3422, 0.3827, 0.5839], ["O", 0.0166, 0.6365, 0.777], ["Ge", 0.3314, 0.3202, 0.7311], ["O", 0.11, 0.0622, 0.8853], ["N", 0.5558, 0.7645, 0.5507], ["Hf", 0.2912, 0.8396, 0.9157], ["Ge", 0.2498, 0.1343, 0.8808], ["O", 0.7694, 0.726, 0.5144], ["Ge", 0.3302, 0.9657, 0.7031], ["O", 0.7262, 0.2921, 0.9155], ["O", 0.362, 0.7029, 0.6024], ["O", 0.1951, 0.2377, 0.8392], ["O", 0.34, 0.3592, 0.9818], ["O", 0.9181, 0.9084, 0.9766], ["Ge", 0.5482, 0.8324, 0.8707], ["N", 0.4797, 0.0084, 0.704], ["N", 0.3535, 0.7716, 0.4915], ["N", 0.9348, 0.4095, 0.9722], ["O", 0.092, 0.7015, 0.5565], ["N", 0.9309, 0.3146, 0.5509], ["Ge", 0.3593, 0.5369, 0.5957], ["O", 0.607, 0.6348, 0.464], ["O", 0.0812, 0.0789, 0.7946], ["O", 0.4005, 0.8397, 0.8701], ["Hf", 0.221, 0.6865, 0.5171], ["O", 0.5969, 0.4282, 0.8567], ["Ge", 0.6366, 0.4723, 0.6015], ["O", 0.2389, 0.0601, 0.6792], ["O", 0.5681, 0.6809, 0.6392], ["O", 0.5462, 0.1121, 0.5556], ["O", 0.9675, 0.6645, 0.9456], ["O", 0.1855, 0.5883, 0.6232], ["O", 0.702, 0.8983, 0.6769], ["O", 0.6202, 0.1116, 0.6422], ["Ge", 0.9293, 0.6863, 0.8149], ["O", 0.7152, 0.4401, 0.5058], ["O", 0.2784, 0.9732, 0.7556], ["O", 0.8931, 0.8635, 0.4657], ["O", 0.6283, 0.1146, 0.7646], ["O", 0.3166, 0.0725, 0.8381], ["O", 0.406, 0.6388, 0.7084], ["N", 0.5098, 0.9169, 0.62], ["O", 0.9159, 0.1494, 0.9456], ["O", 0.4644, 0.4846, 0.5019], ["Hf", 0.3749, 0.5835, 0.7705], ["Ge", 0.4584, 0.027, 0.5855], ["Ge", 0.6438, 0.0717, 0.5188], ["O", 0.5387, 0.952, 0.4931], ["O", 0.9851, 0.7314, 0.6292], ["Hf", 0.6818, 0.2662, 0.6631], ["O", 0.6226, 0.7325, 0.9625], ["O", 0.0554, 0.4198, 0.8153], ["O", 0.0429, 0.1785, 0.6797], ["O", 0.8589, 0.2651, 0.7655], ["Ge", 0.5164, 0.5777, 0.6748], ["O", 0.5997, 0.1769, 0.8584], ["O", 0.9588, 0.5286, 0.5855], ["Hf", 0.2693, 0.6735, 0.6707], ["O", 0.9253, 0.8384, 0.8148], ["O", 0.4006, 0.9069, 0.9665], ["Hf", 0.9628, 0.769, 0.5103], ["O", 0.2033, 0.2972, 0.7609], ["O", 0.1932, 0.5886, 0.4702], ["O", 0.6249, 0.5961, 0.7095], ["N", 0.5801, 0.6776, 0.8772], ["N", 0.5762, 0.9546, 0.9064], ["Ge", 0.2093, 0.8458, 0.7763], ["O", 0.2917, 0.2357, 0.5329], ["O", 0.0688, 0.1659, 0.4773], ["O", 0.1652, 0.9097, 0.9513], ["O", 0.5729, 0.603, 0.7904], ["O", 0.7989, 0.3698, 0.689], ["Hf", 0.023, 0.9751, 0.8353], ["O", 0.3806, 0.5302, 0.649], ["Ge", 0.1838, 0.1905, 0.6651], ["O", 0.7607, 0.8004, 0.5983], ["Ge", 0.7709, 0.8737, 0.8069], ["Ge", 0.905, 0.8381, 0.6057], ["O", 0.2329, 0.2689, 0.9098], ["O", 0.9856, 0.8813, 0.8939], ["O", 0.6344, 0.1356, 0.47], ["Ge", 0.4987, 0.7678, 0.6045], ["O", 0.3088, 0.741, 0.775], ["O", 0.8819, 0.9921, 0.7211], ["Hf", 0.8694, 0.4827, 0.5373], ["Hf", 0.0254, 0.0046, 0.9406], ["Ge", 0.0269, 0.5127, 0.9509], ["O", 0.3004, 0.8366, 0.6806], ["O", 0.2883, 0.5524, 0.5481], ["Hf", 0.6034, 0.5683, 0.518], ["Ge", 0.8044, 0.8639, 0.7138], ["N", 0.1558, 0.5727, 0.9735], ["O", 0.7797, 0.6984, 0.8104], ["O", 0.3764, 0.9393, 0.5537], ["O", 0.397, 0.5474, 0.8288], ["O", 0.725, 0.5321, 0.9343], ["Hf", 0.3004, 0.3999, 0.5146], ["Ge", 0.2465, 0.6063, 0.9305], ["O", 0.8388, 0.0165, 0.8051], ["O", 0.7848, 0.7617, 0.9044], ["Ge", 0.6564, 0.0407, 0.8701]]}, "definitions": "The barrier for holes is the channel's valence edge less the insulator's, and that for electrons is the insulator's conduction edge less the channel's. By our own rule, the glass's valence edge passes over one filled level for every 20 anions, which in oxides usually puts it 0.2 to 0.7 eV under the highest, and with nitrogen can put it further. Its conduction edge passes over up to as many empty levels that are spread over fewer than ten atoms.", "run_times": ["r²SCAN and HSE06 on the channel's crystal in our DFT code (8 atoms): 28 s on 16 vCPUs (AMD EPYC).", "melt, quench and vibrations of the glass with PET-MAD, 6 runs (116 atoms): 2,108 to 3,482 s each on 4 vCPUs (AMD EPYC).", "r²SCAN relaxation of the glass in our DFT code, 6 runs (116 atoms): 373 to 1,327 s each on 16 vCPUs (AMD EPYC, Intel Xeon).", "levels of the glass in our DFT code, once with HSE06 and twice with dielectric-dependent PBE0, 6 runs (116 atoms): 605 to 1,160 s each on 16 vCPUs (AMD EPYC, Intel Xeon).", "melt and quench of the insulator on the channel with PET-MAD, 10 runs (253 atoms): 965 to 2,109 s each on 16 vCPUs (AMD EPYC).", "r²SCAN relaxation of the stack in our DFT code, 10 runs (253 atoms): 334 to 861 s each on 16 vCPUs (AMD EPYC, Intel Xeon)."]}